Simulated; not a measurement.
{"formula": "AgCu2RuF8", "space_group": "P-1", "property": "refractive index and optical absorption", "method": {"name": "r²SCAN by independent particles, moved to HSE06's gap, without excitons, local fields, phonons or spin–orbit coupling", "program": "dft", "known_error": "We have no test on magnets, and in our tests on 54 other crystals with direct gaps over 1.2 eV, it missed the refractive index measured below the gap by 3% on average."}, "notes": ["The onsets share the error of HSE06's gap. In our tests on 44 magnetic insulators of 3d metals, HSE06 missed the measured gap, mostly an edge of absorption, by 0.7 eV on average, and was usually too wide.", "Coordinates of k are in the reciprocal axes of the conventional cell.", "The remaining notes are on the crystal's structure and ground state.", "r²SCAN can choose the wrong magnetic order, or give one to a crystal that really has none."], "caution": "Some of these results are doubtful; see the notes after them.", "structure": {"cell": {"a": 4.781, "b": 4.806, "c": 6.945, "alpha": 82.88, "beta": 82.42, "gamma": 85.81}, "sites": [["Ag", "1a", 0, 0, 0], ["Cu", "2i", 0.4729, 0.4806, 0.238], ["Ru", "1b", 0, 0, 0.5], ["F", "2i", 0.2168, 0.8058, 0.7054], ["F", "2i", 0.2537, 0.838, 0.2822], ["F", "2i", 0.2511, 0.3127, 0.4687], ["F", "2i", 0.3044, 0.3493, 0.9833]], "relaxed_in": "r²SCAN", "starting_structure": "a calculated one from the Alexandria database"}, "values": {"refractive_index_at_long_wavelengths": 2.14, "electronic_permittivity": 4.63, "refractive_index_at_589_nm": 3.4, "refractive_index_at_589_nm_by_polarisation": {"at 20° from c": 2.42, "at 40° from b": 2.88, "at 47° from a": 4.87}, "birefringence_at_long_wavelengths": 0.612, "birefringence_at_589_nm": 2.447, "abbe_number": null, "onset_of_direct_absorption_at_1_per_μm_eV": 2.06, "onset_above_band_gap_eV": 0.0, "onset_of_direct_absorption_at_10_per_μm_eV": 2.09, "direct_absorption_at_589_nm_per_μm": 13, "efficiency_of_an_ideal_solar_cell_0.5_μm_thick_by_direct_absorption_percent": 21.5}, "ground_state": {"method": "r²SCAN", "program": "dft", "energy_above_hull_meV_per_atom": 51, "magnetic_order": "ferromagnetic", "kind_of_order_is_decided_in_this_method": false}, "notes_on_the_results": {"notes": ["Every transition is moved up by 1.91 eV, which makes the least direct gap 2.06 eV, as in HSE06. That is also its band gap.", "The transition across r²SCAN's least direct gap, at a point near k = (0.18, −0.28, 0.01), is weak: its Kane energy 2|p|²/m is 0.08 eV, as a mean over polarisations. No transition at that point up to 3.0 eV higher has a mean Kane energy of 1 eV. But absorption is strong just above that gap, so the transition across the least direct gap doesn't describe the edge.", "The polarisations' onsets lie close together: their spread, from where one reaches 1 per μm to where all do, is 0.06 eV.", "Up to 9 eV, the mean ε₂, smoothed by 0.1 eV, has peaks of 11 at 2.5 eV, 0.87 at 5.0 eV and 1.6 at 6.1 eV.", "Light of 589 nm lies above the direct gap, so the index there is the real part of a complex one, which we haven't tested and which can change fast with the wavelength. The mean index rises by 0.0715 from 656 to 486 nm, for an Abbe number of 33.3, which doesn't count, since the crystal absorbs at or near those wavelengths.", "The mean indices, the absorption, its onsets and the efficiency are from n and k averaged over the three principal polarisations, whose permittivities are the eigenvalues of the complex tensor. The electronic permittivity is the mean of those eigenvalues in the static limit, and so needn't be the mean index squared. At 589 nm the three polarisations have indices of 2.46, 2.89 and 4.85, and coefficients 4πk/λ of 1.8, 0.97 and 36 per μm. The principal polarisations aren't all linear here, so their indices differ from those of linear ones, which give the birefringence. Where the polarisations differ much, a real film or powder can be far from their mean, depending on its grains' size and orientation.", "Sunlight (AM1.5G) offers 13.2 mA/cm² above the band gap of 2.06 eV, of which a film 500 nm thick on a mirror, with no reflection at its front, absorbs 13.2. With only the radiative loss of a perfect absorber with that gap, a film's efficiency would be 21.5%. That is as uncertain as the absorption near the edge.", "The shift exceeds the gap that it corrects, so the strength of the absorption near the edge is uncertain. Where that absorption is strong, the index is uncertain too, even at long wavelengths. In a magnet one shift for all transitions is crude, and those within an ion's own shell, which colour many such crystals, are missing.", "The remaining notes are on the crystal's structure and ground state.", "The magnetic order is undecided, since the lowest states are too close to rank with confidence.", "The gap depends on the order: in r²SCAN and on the same k-points, another state, with opposed spins and no net moment, has a gap that is 0.11 eV wider.", "Without a U, the gap in r²SCAN of a compound with moments on an open d shell can be several times too narrow.", "The ground state leaves out spin–orbit coupling, which is strong on Ru, and can change or remove the moments, and with them the order and any gap."]}, "run_times": {"this_property": ["HSE06 single point with band energies (12 atoms, 60 k-points, bands at 9 k-points, spin-polarised): 65 s on 16 vCPUs (AMD EPYC).", "r²SCAN single point with independent-particle optics (12 atoms, 288 k-points, 106 bands, k·p interpolation between the k-points, spin-polarised): 68 s on 16 vCPUs (AMD EPYC).", "r²SCAN single point with independent-particle optics (12 atoms, 288 k-points, 1 k-point for the optics, 20 empty bands, spin-polarised): 63 s on 16 vCPUs (AMD EPYC).", "Together these used 52 vCPU-minutes."]}}